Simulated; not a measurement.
{"formula": "Tl2GaCrO6", "space_group": "C2/m", "property": "Bader charges", "method": {"name": "r²SCAN, with Bader's analysis of the density", "program": "our DFT code", "known_error": "In our tests on over 100 crystals, our DFT code's and VASP's mean charges of an element differed by 0.01 e in the median, and by about 0.3 e at most, in perchlorates, where our DFT code's match a calculation with all the electrons."}, "notes": ["A Bader charge is not an oxidation state: in a salt it's usually smaller, and in an alloy it also counts how the atoms share the space.", "Our own script averages the atoms' charges, and gives any maximum of the density on a bond between two like atoms of a non-metal or metalloid to those atoms.", "Electrons between the atoms, as in an electride, count as an atom's unless the density has a maximum there.", "The values leave out spin–orbit coupling.", "The remaining notes are on the crystal's structure and ground state.", "Without a U, r²SCAN can turn an insulating oxide or halide with moments into a metal.", "r²SCAN can give a metal moments that are too large, or that the real one lacks, and can choose the wrong order."], "values": {"mean_charges_e": {"Tl": 1.59, "Ga": 2.01, "Cr": 1.89, "O": -1.18}, "mean_basin_volumes_Å3": {"Tl": 15.3, "Ga": 6.9, "Cr": 7.5, "O": 11.1}}, "structure": {"cell": {"a": 9.372, "b": 5.448, "c": 5.291, "beta": 124.08}, "sites": [["Tl", "4i", 0.2501, 0, 0.7714], ["Ga", "2a", 0, 0, 0], ["Cr", "2d", 0, 0.5, 0.5], ["O", "4i", 0.2522, 0, 0.3736], ["O", "8j", 0.0661, 0.2496, 0.817]], "relaxed_in": "r²SCAN", "starting_structure": "a calculated one from the Alexandria database"}, "ground_state": {"method": "r²SCAN", "program": "our DFT code", "energy_above_hull_meV_per_atom": 131, "magnetic_order": "antiferromagnetic"}, "run_times": {"this_property": ["Our DFT code, r²SCAN single point with Bader charges (20 atoms, 450 k-points, spin-polarised): 35 s on 16 vCPUs (AMD EPYC)."]}}